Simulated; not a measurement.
{"formula": "NbMo2Ge6", "space_group": "C222", "property": "optical response and colour of a metal", "method": {"name": "r²SCAN", "program": "dft", "known_error": "In our tests on 21 metals, its reflectance near 633 nm missed the measured one by 4 percentage points in the median, but by 19 to 28 in copper, TiN and AuAl₂, and in an earlier test by 38 in VN."}, "notes": ["The spectrum is that of independent particles, without local fields or spin–orbit coupling. The free electrons' damping isn't calculated, but taken as 0.1 eV. The transitions between bands are smeared by 0.1 eV, and their lifetimes, which would smooth peaks and dips, are left out.", "A reflectance is a flat surface's at normal incidence, and the colour is that of its mirror reflection in daylight. They and ε are means over polarisations. The film is free-standing and has that mean ε, and the sunlight is AM1.5G. The sphere is far smaller than the wavelength, and a value for a range is a mean over photon energy.", "The lowest plasmon is taken as the first energy at which ε₁ rises through zero with an ε₂ under 2, or under 5 if that zero is sharp. The strongest peak of energy loss can lie far higher. Over 8 eV ε₁ often grazes zero, so the plasmon can be many eV wide, and another zero could have counted. Its energy hasn't been tested against measurement."], "structure": {"cell": {"a": 4.896, "b": 8.422, "c": 6.728}, "sites": [["Nb", "2a", 0, 0, 0], ["Mo", "4k", 0.25, 0.25, 0.6655], ["Ge", "4g", 0, 0.3343, 0], ["Ge", "8l", 0.2473, 0.4166, 0.3352]], "relaxed_in": "r²SCAN", "starting_structure": "a calculated one from the Alexandria database"}, "values": {"unscreened_plasma_energy_of_free_electrons_eV": 2.5, "least_unscreened_plasma_energy_over_polarisations_eV": 2.4, "polarisation_of_plasmon_and_onset": "none, as they are those of the mean ε", "lowest_plasmon_eV": 20.01, "interband_onset_eV": null, "reflectance_percent": {"450 nm": 52, "550 nm": 57, "633 nm": 56, "650 nm": 56}, "permittivity_at_633_nm": {"ε1": 18, "ε2": 32}, "interband_ε2": {"0.5 eV": 21, "0.75 eV": 23, "1 eV": 20, "1.25 eV": 27, "1.5 eV": 26, "2 eV": 31, "3 eV": 24, "5 eV": 19}, "colour_CIELAB": {"L*": 80, "a*": -1, "b*": 3, "C*": 3}, "sunlight_absorbed_by_an_opaque_piece_percent": 45, "daylight_through_a_10_nm_film_percent": 13, "width_of_hyperbolic_range_eV": 0.0, "absorption_of_a_small_sphere_in_water_um2_per_um3": {"400 to 700 nm": 7.5, "700 to 1350 nm": 2.4}, "mean_interband_ε2_from_800_to_2500_nm": 24}, "ground_state": {"method": "r²SCAN", "program": "dft", "energy_above_hull_meV_per_atom": 70, "magnetic_order": "none"}, "notes_on_the_results": {"notes": ["The free electrons' plasma energy is 2.50 eV (2.6 along a, 2.5 along b and 2.4 along c). The mean ε₁ first rises through zero at 0.34 eV, but with an ε₂ of 34 that is too damped to count as a plasmon. The lowest zero that is sharp, or has little loss, is the plasmon at 20.01 eV.", "Up to 8 eV, the mean ε₂ of the transitions between bands has local peaks of 32 at 1.9 eV and 23 at 4.1 eV. It is already over 1 at 0.3 eV, the lowest energy that is looked at, so no onset is given. A clear window, in which it stays under 1 just above the plasmon, is looked for only where the plasmon lies under 5 eV.", "At 633 nm, depending on the polarisation, it reflects 60% along a, 58% along b and 51% along c, a contrast of 8 points by the unrounded values.", "The absorption of a small sphere of it in water has no strong, clear peak between 0.5 and 5 eV, but rises to 28 μm² per μm³ by 5 eV. The sphere's plasmon needs ε₁ near −3.5 and a small ε₂.", "From 4.19 eV to 4.96 eV, ε₁ is negative for one polarisation and positive for another, and that is the widest of several such stretches. But to count as hyperbolic it has to be larger in size than ε₂ in both, and no such range is 0.05 eV wide. Within that stretch it comes nearest at 4.40 eV, where ε is 2.2 + 20i along a, 2.4 + 18i along b and −3.9 + 28i along c."]}, "run_times": {"this_property": ["r²SCAN single point with independent-particle optics (9 atoms, 420 k-points, 210-point k-mesh for the optics, 121 bands, k·p interpolation between the k-points): 97 s on 4 vCPUs (AMD EPYC)."]}}